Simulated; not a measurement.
{"formula": "MgTi3N", "space_group": "Pm-3m", "property": "orbital make-up of the electronic states", "method": {"name": "r²SCAN, with Löwdin's projections of the states", "program": "our DFT code", "known_error": "In our tests on 61 crystals, our DFT code and VASP agreed within 0.05 eV on a centre and 1 point on a share nine times in ten, but another choice of orbitals often changes a share by 10 to 60% of itself, and typically moves a centre by 0.1 eV, or by 0.3 for an early metal's d and 0.7 for a metal's p."}, "notes": ["Our DFT code projects the states on free atoms' orbitals, made orthogonal by Löwdin's method, and our own script averages over energy, so counts and shares are approximate.", "A shell's centre is the mean energy of the middle 80% of its filled states, over all its element's atoms, and its marks are the means around their 10% and 90% points. Its count includes its share of the bonds, so a formally empty shell has one too.", "What a shell has below the lowest energy that is counted, as in the 2s bands of N, O and F, is left out, so its count can be short.", "Energies are from the Fermi level, and states are counted down to −12 eV. A shell may have gaps between its marks, so its centre is a mean and needn't be a level. Weight in a distant band can pull a mark far out, and the centre too.", "Densities of states are of both spins, and are converged to about 5%, except beside narrow peaks and in dips. Those at the Fermi level are averaged over about 0.1 eV, so beside a steep edge they take in its tail.", "The rest of the states lies in shells that aren't named, such as most elements' outer s, or in no orbital, as between the atoms. Most metals' empty p shells aren't projected on, so their neighbours' counts and shares take in part of that weight."], "values": {"filled_shells": {"Ti 3d": {"electrons_per_atom": 2.9, "centre_eV": -1.71, "lower_mark_eV": -5.1, "upper_mark_eV": -0.3}, "N 2p": {"electrons_per_atom": 4.2, "centre_eV": -5.37, "lower_mark_eV": -6.5, "upper_mark_eV": -4.1}}, "states_at_the_fermi_level_per_eV_per_atom": 0.59, "mean_states_per_eV_per_atom_in_ranges_from_the_fermi_level": {"−1.5 to 0 eV": 0.78, "−0.3 to 0 eV": 0.55, "0 to 0.3 eV": 0.7, "0 to 1.5 eV": 1.0}, "shares_at_the_fermi_level_percent": {"Ti 3d": 92, "N 2p": 1, "the rest": 6}, "states_at_the_fermi_level_per_eV_per_atom_of_its_element": {"Ti 3d": 0.9, "N 2p": 0.042}}, "structure": {"cell": {"a": 4.178}, "sites": [["Mg", "1a", 0, 0, 0], ["Ti", "3c", 0, 0.5, 0.5], ["N", "1b", 0.5, 0.5, 0.5]], "relaxed_in": "r²SCAN", "starting_structure": "a calculated one from the Open Quantum Materials Database"}, "ground_state": {"method": "r²SCAN", "program": "our DFT code", "energy_above_hull_meV_per_atom": 97, "magnetic_order": "none"}, "notes_on_the_results": {"notes": ["Within 1.5 eV of the Fermi level the density of states, per eV and atom and averaged over about 0.1 eV, is highest (1.72) at +0.50 eV. It stays above half of that from +0.33 to +0.88 eV. Within 1.5 eV of the Fermi level it is lowest (0.48) at −0.65 eV."]}, "run_times": {"this_property": ["Our DFT code, r²SCAN single point with density of states (5 atoms, 9×9×9 k-mesh, 16×16×16 k-mesh for the density of states): 9 s on 4 vCPUs (AMD EPYC)."]}}